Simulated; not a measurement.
{"material": "amorphous Al₃O₃N", "defect": "Cl in place of N", "method": "These results are calculated by density functional theory, in the hybrid HSE06 unless a key names another functional. The film is modelled by 6 periodic cells, with no surface, which were chosen from 12 for a low energy and a wide gap. First the learned potential PET-MAD-S 1.6 quenched them from the melt at about 60 K/ps, with springs to keep hot anions from pairing. r²SCAN then aged each by keeping whichever of over 100 local disturbances lowered it, and r²SCAN+rVV10 relaxed it to zero stress. Plain r²SCAN then relaxed its atoms once more. Each site is a random N atom of a cell. The film only relaxes about the defect, and isn't melted or annealed with it, so an impurity that was there during growth may be bonded otherwise. Our plane-wave PAW DFT code relaxed each charge at fixed volume and spin, first in r²SCAN (500 eV) from distorted starts and from the neighbouring charges' structures, and then in HSE06 (450 eV) from the best of those, at the k-point (¼, ¼, ¼), with Γ too for the band edges. Spin–orbit coupling and zero-point motion are left out. Charged cells have Kumagai and Oba's correction, and vertical levels that of Gake et al., both in our own code, with the film's dielectric constants from perturbation theory in r²SCAN, at Γ in one to three of its cells.", "known_error": "In our tests, mostly on vacancies, H and main-group guests in oxides and nitrides, a site's thermodynamic level in HSE06 moved by 0.05 eV in VASP at the same structures (root mean square), by 0.2 in a cell four times as large, and by 0.2 with 60% more starts, which moved a mean of six sites by 0.1. Most hardly moved, and a few by 1 eV or more. Those starts moved HSE06's vertical levels by 0.4 eV, and formation energies in both HSE06 and r²SCAN by 0.2, apart from two sites in Si₃N₄. Where we compared them, HSE06's gaps of such cells lay from about 1.5 eV under measured ones (SiO₂ and AlN) to about 1 over (Nb₂O₅), so whether a level near an edge is in a real film's gap isn't settled.", "check_against_measurements": "We found no measured level of an identified defect in an amorphous nitride. In HSE06, eleven vertical levels in amorphous oxides were 0.9 eV from measured absorption, photoemission and detrapping energies (root mean square), which misses our bar of 0.6, though an absorption also has the attraction that these leave out. The error in a change was 1.2 eV, against 2.1 for predicting none. HSE06's thermodynamic levels in two silicate glasses failed against redox potentials in melts: under 80% of pairs were in order, and changes were worse than predicting none. A melt compensates each charge and these cells don't, and the errors follow the defect's charge, by about 1 eV for each unit.", "definitions": "A level is the Fermi level at which two relaxed charges are equal in energy, whatever barrier lies between them. A vertical level keeps the atoms of its first charge, and has no attraction between electron and hole. Each method's edges are its own highest filled and lowest empty levels of the same cell with nothing added. They can be tail states, and they and the film's own traps can lie on the miscoordinated atoms that a fast quench leaves. U is the level at which a charge gains an electron less that at which it loses one. It is given only at sites where every carrier is on or beside the defect, so its mean needn't be the difference of the mean levels. A carrier counts as spread if under about half of it lies in a sphere of 15 atoms' volume. So small a cell can't hold a shallow, hydrogen-like state. A state with no unpaired electron is spin-restricted. Each method has its own state of each charge, which is the lowest that it found, except that one with a spread carrier has to be 0.7 eV lower to count, and one with a carrier trapped elsewhere 0.5 eV. Charges that weren't tried can be lower, as the film itself can trap further carriers. A bond is any contact within 0.45 Å of the covalent radii's sum that no third atom bridges at over 80°. Formation energies have the Fermi level at the method's own valence edge, and exchange atoms with Cl₂ molecules and N₂ molecules. They leave out what the glass itself gained, where undoing the defect shows a gain. An atom's spin or share is that in its Voronoi cell.", "charges_tried": ["+2", "+1", "0", "−1"], "site": "2 of 6", "place_angstrom": [5.06, 2.73, 6.18], "bonds_of_the_N_that_was_there_in_r2scan": "Al at 1.88, Al at 1.90, Al at 1.92, Al at 1.97 Å", "the_host_cells_atoms_by_number_of_bonds_in_r2scan": {"Al": {"4": 33, "5": 14, "6": 1}, "N": {"4": 16}, "O": {"2": 1, "3": 46, "4": 1}}, "structure_before_relaxing_made_from_the_r2scan_host": {"lattice_angstrom": [[10.83, -0.021, -0.147], [-0.018, 10.621, 0.015], [-0.146, 0.015, 10.441]], "positions_angstrom": {"Al1": [10.69, 5.09, 6.1], "Al2": [5.33, 10.4, 3.78], "Al3": [3.83, 0.73, 1.38], "Al4": [0.95, 2.64, 6.53], "Al5": [10.08, 8.61, 6.7], "Al6": [8.13, 3.46, 7.27], "Al7": [7.91, 5.09, 4.01], "Al8": [6.47, 2.72, 2.48], "Al9": [2.58, 6.71, 5.22], "Al10": [0.28, -0.1, 8.35], "Al11": [0.52, 5.83, 0.44], "Al12": [1.4, 1.16, 0.45], "Al13": [2.4, 9.8, 6.02], "Al14": [5.52, 9.74, 6.76], "Al15": [6.26, 5.84, 8.37], "Al16": [10.57, 10.01, 4.4], "Al17": [7.61, 9.39, 5.25], "Al18": [5.13, 4.28, 5.08], "Al19": [6.81, 8.02, 2.64], "Al20": [9.78, 3.62, 1.84], "Al21": [5.9, 6.08, 0.78], "Al22": [2.0, 3.89, 9.03], "Al23": [5.61, 6.8, 5.37], "Al24": [7.56, 3.8, 10.16], "Al25": [9.07, 10.27, 0.11], "Al26": [6.55, 1.73, 5.51], "Al27": [9.34, 2.59, 4.32], "Al28": [3.84, 0.28, 8.81], "Al29": [3.45, 6.28, -0.08], "Al30": [4.07, 6.45, 3.14], "Al31": [4.03, 7.61, 7.81], "Al32": [8.48, 0.0, 2.88], "Al33": [1.47, 7.63, 7.89], "Al34": [8.14, 0.36, 7.85], "Al35": [9.42, 7.2, 4.07], "Al36": [9.36, 6.21, 8.26], "Al37": [2.45, 9.14, 3.05], "Al38": [1.61, 2.55, 3.37], "Al39": [6.6, 0.96, -0.03], "Al40": [2.16, 9.0, 0.1], "Al41": [8.26, 7.08, 0.03], "Al42": [3.68, 1.49, 5.9], "Al43": [1.11, 5.94, 3.24], "Al44": [5.14, 3.01, 8.13], "Al45": [5.31, 8.86, -0.07], "Al46": [10.78, 8.47, 1.59], "Al47": [10.2, 2.21, 9.25], "Al48": [3.98, 3.88, 2.24], "N49": [4.31, 5.56, 1.53], "N50": [4.08, 5.74, 4.91], "N51": [10.48, 0.5, 9.99], "N52": [4.77, 9.23, 8.45], "N53": [2.74, 0.24, 10.27], "N54": [6.61, 7.81, 0.82], "N55": [2.71, 8.03, 6.5], "N56": [2.49, 7.31, 3.38], "N57": [9.31, 8.7, 5.09], "N58": [7.06, 0.17, 6.4], "N59": [6.74, 4.03, 8.42], "N60": [4.36, 10.44, 5.41], "N61": [8.26, 3.55, 3.0], "N62": [-0.16, 6.99, 7.38], "N63": [7.04, 9.61, 3.5], "O64": [1.22, 4.16, 7.43], "O65": [0.57, 9.86, 6.54], "O66": [10.7, 7.27, 2.91], "O67": [7.95, 6.73, 3.15], "O68": [5.43, 3.91, 3.37], "O69": [5.04, 6.16, 9.61], "O70": [2.9, 0.61, 7.28], "O71": [1.05, 7.47, 0.61], "O72": [1.55, 9.93, 4.37], "O73": [9.31, 0.78, 4.34], "O74": [8.66, 2.04, 8.21], "O75": [3.65, 3.57, 8.73], "O76": [5.44, 7.45, 3.58], "O77": [5.31, 1.39, 8.89], "O78": [1.87, 5.15, 10.28], "O79": [1.11, 5.73, 5.05], "O80": [7.54, -0.07, 9.43], "O81": [1.16, 2.73, -0.46], "O82": [10.95, 5.01, 1.82], "O83": [4.59, 2.29, 1.76], "O84": [6.26, 1.41, 3.76], "O85": [10.7, 2.56, 2.94], "O86": [9.31, 8.52, 0.47], "O87": [3.93, 10.11, 2.73], "O88": [5.23, 6.51, 7.14], "O89": [6.66, 5.3, 5.25], "O90": [7.48, 5.35, 0.52], "O91": [7.72, 6.85, 8.64], "O92": [2.14, 1.5, 2.04], "O93": [9.98, 9.72, 2.68], "O94": [10.52, 3.32, 5.43], "O95": [9.37, 5.64, 4.89], "O96": [2.41, 4.09, 3.03], "O97": [6.35, 8.34, 5.93], "O98": [9.41, 3.28, 0.08], "O99": [9.66, 6.06, 9.97], "O100": [9.35, 4.68, 7.42], "O101": [9.41, 9.77, 7.85], "O102": [1.44, 9.54, 1.67], "O103": [2.12, 2.13, 5.17], "O104": [2.76, 6.8, 8.72], "O105": [6.78, 2.63, 0.64], "O106": [5.39, 10.5, 0.67], "O107": [8.13, 0.56, 1.3], "O108": [7.92, 2.83, 5.64], "O109": [3.71, 8.1, 0.36], "O110": [0.3, 1.59, 7.77], "O111": [1.25, 9.09, 8.89], "Cl112": [5.06, 2.73, 6.18]}}, "gap_in_hse06_ev": 4.77, "gap_in_r2scan_ev": 3.84, "levels": [{"charges": "+2/+1", "above_valence_edge_in_hse06_ev": 4.06, "below_conduction_edge_in_hse06_ev": 0.7, "above_valence_edge_in_r2scan_ev": 3.24, "notes_on_hse06": ["Here a carrier lies mainly on the film's atoms beyond the defect's first neighbours at charge +1, in a trap that the film has anyway or that the defect made."]}, {"charges": "+1/0", "above_valence_edge_in_hse06_ev": 2.77, "below_conduction_edge_in_hse06_ev": 2.0, "above_valence_edge_in_r2scan_ev": 2.15, "notes_on_hse06": ["Here a carrier lies mainly on the film's atoms beyond the defect's first neighbours at charge +1, in a trap that the film has anyway or that the defect made."]}, {"charges": "0/−1", "above_valence_edge_in_hse06_ev": 4.21, "below_conduction_edge_in_hse06_ev": 0.55, "above_valence_edge_in_r2scan_ev": 3.45, "notes_on_hse06": ["Here a carrier lies mainly on the film's atoms beyond the defect's first neighbours at charge −1, in a trap that the film has anyway or that the defect made."]}, {"charges": "+2/0", "above_valence_edge_in_hse06_ev": 3.42, "below_conduction_edge_in_hse06_ev": 1.35, "above_valence_edge_in_r2scan_ev": 2.69}], "vertical_levels": [{"from_charge": "0", "to_charge": "−1", "above_valence_edge_in_hse06_ev": 5.49, "below_conduction_edge_in_hse06_ev": -0.72, "notes_on_hse06": ["Here it lies within the conduction band."]}], "states_in_hse06": [{"charge": "+2", "unpaired_electrons": 0, "lowest_of_the_charges_tried_at_fermi_levels": "below 3.42 eV", "formation_energy_in_hse06_ev": -3.66, "formation_energy_in_r2scan_ev": -2.17, "correction_included_in_hse06_ev": 0.85, "bonds_of_the_added_Cl": "Al at 2.19, Al at 2.31 Å", "unpaired_electrons_tried_in_either_method": [0], "starts": {"HSE06": 1, "r²SCAN": 13}, "largest_force_ev_per_angstrom": 0.043, "relaxed_positions_of_atoms_that_moved_over_0.15_angstrom": {"Al1": [10.57, 5.25, 5.94], "Al2": [5.1, 9.73, 3.78], "Al4": [1.16, 2.62, 6.67], "Al7": [7.69, 4.95, 4.02], "Al8": [6.73, 2.82, 2.42], "Al12": [1.41, 1.02, 0.52], "Al16": [10.39, 10.07, 4.32], "Al17": [7.55, 9.25, 5.21], "Al18": [4.55, 4.33, 4.21], "Al19": [6.75, 8.09, 2.51], "Al20": [10.04, 3.68, 1.86], "Al22": [2.17, 3.73, 9.37], "Al23": [5.7, 6.58, 5.6], "Al24": [7.83, 3.93, 10.17], "Al26": [7.52, 1.41, 5.15], "Al27": [9.65, 2.81, 4.32], "Al30": [3.97, 6.74, 2.93], "Al32": [8.22, 0.23, 2.84], "Al35": [9.15, 7.21, 4.01], "Al37": [2.27, 9.31, 3.03], "Al38": [1.89, 2.49, 3.44], "Al42": [3.64, 1.27, 5.83], "Al43": [0.87, 6.32, 3.28], "Al44": [5.4, 3.11, 9.39], "Al46": [10.65, 8.67, 1.55], "Al48": [3.91, 3.69, 1.55], "N50": [4.21, 6.01, 4.67], "N56": [2.34, 7.47, 3.34], "N60": [4.29, 10.27, 5.39], "N61": [8.54, 3.6, 2.92], "O64": [2.05, 3.72, 7.65], "O66": [10.41, 7.45, 2.85], "O67": [7.63, 6.73, 3.25], "O68": [6.06, 4.19, 3.34], "O69": [5.08, 5.96, 9.65], "O71": [1.01, 7.6, 0.71], "O72": [1.37, 9.99, 4.39], "O73": [9.27, 0.94, 4.46], "O75": [3.8, 3.5, 10.11], "O76": [5.1, 8.04, 3.13], "O81": [1.18, 2.64, -0.32], "O82": [11.15, 5.11, 1.89], "O83": [4.93, 2.24, 1.87], "O84": [6.92, 1.46, 3.52], "O85": [10.99, 2.66, 3.01], "O87": [3.75, 10.24, 2.77], "O88": [5.13, 6.47, 7.24], "O89": [6.93, 5.39, 5.57], "O92": [2.36, 1.72, 1.91], "O93": [9.81, 9.97, 2.63], "O94": [10.79, 3.46, 5.55], "O95": [9.38, 5.62, 4.68], "O96": [3.17, 3.73, 3.26], "O97": [6.22, 8.28, 5.84], "O98": [9.59, 3.31, 0.11], "O102": [1.31, 9.76, 1.62], "O105": [6.77, 2.75, 0.39], "O107": [8.05, 0.66, 1.17], "O108": [8.14, 2.94, 5.62], "Cl112": [5.0, 2.97, 6.02]}}, {"charge": "+1", "unpaired_electrons": 1, "carriers": "some trapped elsewhere in the film", "formation_energy_in_hse06_ev": 0.4, "formation_energy_in_r2scan_ev": 1.07, "correction_included_in_hse06_ev": 0.27, "bonds_of_the_added_Cl": "Al at 2.27, Al at 2.49 Å", "atoms_with_most_spin": [{"atom": "Al18", "spin": 0.33, "from_the_added_atom_angstrom": 2.8, "bonds": "O at 1.78, N at 1.83, O at 1.84 Å"}, {"atom": "Al42", "spin": 0.24, "from_the_added_atom_angstrom": 2.3, "bonds": "O at 1.81, O at 1.87, N at 1.87, Cl at 2.27 Å"}, {"atom": "Cl112", "spin": 0.1}], "unpaired_electrons_tried_in_either_method": [1], "starts": {"HSE06": 1, "r²SCAN": 21}, "largest_force_ev_per_angstrom": 0.01, "relaxed_positions_of_atoms_that_moved_over_0.15_angstrom": {"Al1": [10.57, 5.22, 5.97], "Al2": [5.09, 9.69, 3.81], "Al4": [1.1, 2.63, 6.67], "Al7": [7.66, 4.93, 4.07], "Al8": [6.67, 2.82, 2.44], "Al12": [1.4, 1.0, 0.54], "Al16": [10.4, 10.06, 4.34], "Al17": [7.52, 9.22, 5.23], "Al18": [4.44, 4.1, 4.26], "Al20": [10.0, 3.68, 1.86], "Al22": [2.11, 3.76, 9.37], "Al23": [5.67, 6.54, 5.59], "Al24": [7.8, 3.92, 10.21], "Al26": [7.48, 1.39, 5.14], "Al27": [9.61, 2.79, 4.3], "Al30": [3.98, 6.64, 2.98], "Al32": [8.21, 0.21, 2.85], "Al35": [9.15, 7.18, 4.03], "Al37": [2.27, 9.26, 3.05], "Al38": [1.86, 2.5, 3.43], "Al43": [0.87, 6.28, 3.31], "Al44": [5.34, 3.11, 9.24], "Al46": [10.64, 8.65, 1.57], "Al48": [3.9, 3.73, 1.5], "N50": [4.18, 5.87, 4.7], "N56": [2.36, 7.42, 3.35], "N59": [6.86, 4.08, 8.58], "N61": [8.5, 3.6, 2.93], "O64": [1.78, 3.86, 7.68], "O66": [10.43, 7.45, 2.88], "O67": [7.63, 6.71, 3.26], "O68": [6.01, 4.15, 3.43], "O69": [5.09, 6.0, 9.63], "O71": [1.0, 7.6, 0.72], "O72": [1.38, 9.97, 4.39], "O73": [9.25, 0.93, 4.47], "O75": [3.78, 3.52, 10.06], "O76": [5.1, 7.96, 3.21], "O77": [5.26, 1.37, 9.09], "O81": [1.17, 2.64, -0.28], "O82": [11.11, 5.12, 1.9], "O83": [4.86, 2.26, 1.87], "O84": [6.92, 1.44, 3.51], "O85": [10.95, 2.65, 3.0], "O87": [3.76, 10.16, 2.76], "O88": [5.12, 6.47, 7.24], "O89": [6.97, 5.44, 5.63], "O90": [7.6, 5.42, 0.6], "O92": [2.31, 1.61, 1.97], "O93": [9.81, 9.96, 2.65], "O94": [10.71, 3.43, 5.55], "O95": [9.39, 5.6, 4.69], "O96": [3.02, 3.82, 3.12], "O97": [6.16, 8.28, 5.83], "O98": [9.57, 3.31, 0.12], "O102": [1.31, 9.73, 1.63], "O105": [6.74, 2.75, 0.42], "O107": [8.06, 0.65, 1.18], "O108": [8.05, 2.94, 5.63], "Cl112": [4.67, 3.18, 6.85]}}, {"charge": "0", "unpaired_electrons": 0, "carriers": "on or beside the defect", "lowest_of_the_charges_tried_at_fermi_levels": "above 3.42 eV and below 4.21 eV", "formation_energy_in_hse06_ev": 3.17, "formation_energy_in_r2scan_ev": 3.22, "bonds_of_the_added_Cl": "Al at 2.31, Al at 2.61, Al at 2.68 Å", "shortest_new_or_shortened_unbridged_contacts_between_the_films_cations": ["Al26–Al42 at 2.87 Å"], "other_minima": [{"uncorrected_energy_over_this_in_hse06_ev": -0.18, "unpaired_electrons": 0, "carriers": "some trapped elsewhere in the film"}], "unpaired_electrons_tried_in_either_method": [0, 2], "starts": {"HSE06": 2, "r²SCAN": 36}, "largest_force_ev_per_angstrom": 0.019, "relaxed_positions_of_atoms_that_moved_over_0.15_angstrom": {"Al1": [10.53, 5.15, 5.98], "Al2": [5.1, 9.56, 3.88], "Al3": [3.94, 0.67, 1.49], "Al4": [1.08, 2.61, 6.68], "Al7": [7.73, 4.96, 3.92], "Al8": [6.64, 2.79, 2.4], "Al12": [1.42, 0.95, 0.63], "Al16": [10.42, 10.04, 4.15], "Al18": [5.21, 4.24, 4.89], "Al20": [10.0, 3.61, 1.88], "Al22": [2.07, 3.74, 9.41], "Al24": [7.79, 3.9, 10.2], "Al26": [6.64, 1.71, 5.27], "Al27": [9.49, 2.64, 4.32], "Al32": [8.17, 0.28, 2.92], "Al35": [9.23, 7.21, 4.05], "Al38": [1.84, 2.55, 3.42], "Al42": [3.83, 1.46, 5.8], "Al43": [0.94, 6.16, 3.27], "Al44": [5.26, 3.16, 9.21], "Al46": [10.65, 8.57, 1.54], "Al48": [3.87, 3.75, 1.6], "N59": [6.86, 4.06, 8.55], "N60": [4.27, 10.26, 5.4], "N61": [8.5, 3.56, 2.93], "O64": [1.46, 3.92, 7.78], "O65": [0.69, 9.78, 6.72], "O66": [10.53, 7.42, 2.92], "O67": [7.76, 6.71, 3.19], "O68": [6.05, 4.2, 3.31], "O69": [5.08, 5.98, 9.6], "O70": [3.05, 0.69, 7.27], "O72": [1.39, 9.89, 4.38], "O75": [3.73, 3.49, 10.13], "O76": [5.23, 7.71, 3.5], "O77": [5.28, 1.41, 9.06], "O81": [1.19, 2.6, -0.18], "O83": [4.81, 2.24, 1.94], "O84": [6.88, 1.47, 3.54], "O85": [10.92, 2.59, 3.01], "O87": [3.84, 9.94, 2.73], "O89": [6.68, 5.31, 5.4], "O92": [2.31, 1.42, 2.12], "O93": [9.76, 9.87, 2.5], "O94": [10.62, 3.34, 5.55], "O96": [2.69, 3.96, 2.89], "O98": [9.56, 3.27, 0.13], "O105": [6.72, 2.77, 0.44], "O107": [8.02, 0.68, 1.23], "O110": [0.37, 1.52, 7.88], "Cl112": [4.2, 3.69, 7.23]}}, {"charge": "−1", "unpaired_electrons": 1, "carriers": "some trapped elsewhere in the film", "lowest_of_the_charges_tried_at_fermi_levels": "above 4.21 eV", "formation_energy_in_hse06_ev": 7.38, "formation_energy_in_r2scan_ev": 6.67, "correction_included_in_hse06_ev": 0.09, "bonds_of_the_added_Cl": "Al at 2.23, Al at 2.67 Å", "shortest_new_or_shortened_unbridged_contacts_between_the_films_cations": ["Al26–Al42 at 2.68 Å"], "atoms_with_most_spin": [{"atom": "Al18", "spin": 0.28, "from_the_added_atom_angstrom": 3.0, "bonds": "O at 1.83, N at 1.87, O at 1.90 Å"}, {"atom": "Al26", "spin": 0.18, "from_the_added_atom_angstrom": 3.7, "bonds": "O at 1.79, O at 1.81, N at 1.95, Al at 2.67 Å"}, {"atom": "Al42", "spin": 0.17, "from_the_added_atom_angstrom": 2.7, "bonds": "O at 1.92, O at 1.94, N at 1.99, Cl at 2.67, Al at 2.67 Å"}], "other_minima": [{"uncorrected_energy_over_this_in_hse06_ev": 0.26, "unpaired_electrons": 1}], "unpaired_electrons_tried_in_either_method": [1], "starts": {"HSE06": 3, "r²SCAN": 43}, "largest_force_ev_per_angstrom": 0.051, "relaxed_positions_of_atoms_that_moved_over_0.15_angstrom": {"Al1": [10.56, 5.13, 5.98], "Al2": [5.07, 9.58, 3.83], "Al4": [1.03, 2.58, 6.66], "Al7": [7.65, 4.94, 4.03], "Al8": [6.65, 2.8, 2.45], "Al12": [1.41, 0.98, 0.57], "Al16": [10.37, 10.03, 4.14], "Al18": [4.44, 4.0, 4.34], "Al20": [9.99, 3.63, 1.91], "Al22": [2.06, 3.75, 9.33], "Al23": [5.66, 6.56, 5.56], "Al24": [7.78, 3.89, 10.21], "Al30": [3.98, 6.55, 3.01], "Al32": [8.13, 0.3, 2.97], "Al35": [9.16, 7.18, 4.04], "Al37": [2.27, 9.19, 3.07], "Al38": [1.84, 2.47, 3.48], "Al42": [3.92, 1.52, 5.78], "Al43": [0.86, 6.23, 3.32], "Al44": [5.23, 3.16, 9.18], "Al46": [10.64, 8.58, 1.52], "Al48": [3.89, 3.7, 1.54], "N50": [4.18, 5.81, 4.74], "N59": [6.86, 4.03, 8.57], "N60": [4.22, 10.23, 5.35], "N61": [8.47, 3.56, 2.95], "O64": [1.36, 3.94, 7.74], "O65": [0.68, 9.76, 6.72], "O66": [10.45, 7.43, 2.89], "O67": [7.68, 6.7, 3.21], "O68": [5.99, 4.18, 3.37], "O69": [5.08, 5.89, 9.62], "O70": [3.04, 0.66, 7.26], "O72": [1.34, 9.93, 4.37], "O75": [3.69, 3.46, 10.15], "O76": [5.13, 7.86, 3.21], "O77": [5.26, 1.41, 9.11], "O81": [1.18, 2.61, -0.26], "O82": [11.08, 5.09, 1.9], "O83": [4.84, 2.21, 1.91], "O84": [6.84, 1.47, 3.61], "O85": [10.95, 2.63, 3.02], "O87": [3.77, 10.04, 2.72], "O89": [6.96, 5.45, 5.58], "O92": [2.3, 1.53, 2.04], "O93": [9.74, 9.89, 2.48], "O95": [9.4, 5.59, 4.69], "O96": [3.0, 3.8, 3.12], "O97": [6.18, 8.3, 5.77], "O98": [9.56, 3.28, 0.15], "O102": [1.31, 9.65, 1.64], "O105": [6.73, 2.78, 0.48], "O107": [7.99, 0.7, 1.27], "O110": [0.35, 1.49, 7.88], "Cl112": [4.1, 3.69, 7.33]}}]}